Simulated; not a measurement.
{"formula": "MgGa2O4", "space_group": "Imma", "property": "Bader charges", "method": {"name": "r²SCAN, with Bader's analysis of the density", "program": "our DFT code", "known_error": "In our tests on over 100 crystals, our DFT code's and VASP's mean charges of an element differed by 0.01 e in the median, and by about 0.3 e at most, in perchlorates, where our DFT code's match a calculation with all the electrons."}, "notes": ["Sites are numbered by element in the order of the structure's list, and are given only where an element's atoms differ by 0.05 e or more.", "A Bader charge is not an oxidation state: in a salt it's usually smaller, and in an alloy it also counts how the atoms share the space.", "Our own script averages the atoms' charges, and gives any maximum of the density on a bond between two like atoms of a non-metal or metalloid to those atoms.", "The remaining notes are on the crystal's structure and ground state.", "The gap in r²SCAN is typically 20 to 30% too narrow, by our tests."], "caution": "The crystal's structure or ground state is in some doubt; see the notes after the results.", "values": {"mean_charges_e": {"Mg": 1.75, "Ga": 1.96, "O": -1.42}, "charges_of_unlike_sites_e": {"Ga1": 1.99, "Ga2": 1.94, "O1": -1.45, "O2": -1.39}, "mean_basin_volumes_Å3": {"Mg": 4.3, "Ga": 7.8, "O": 12.7}}, "structure": {"cell": {"a": 5.814, "b": 5.898, "c": 8.241}, "sites": [["Mg", "4c", 0.25, 0.25, 0.25], ["Ga", "4a", 0, 0, 0], ["Ga", "4e", 0, 0.25, 0.6347], ["O", "8h", 0, 0.009, 0.2375], ["O", "8i", 0.2359, 0.25, 0.0003]], "relaxed_in": "r²SCAN", "starting_structure": "a calculated one from the Materials Project"}, "ground_state": {"method": "r²SCAN", "program": "our DFT code", "energy_above_hull_meV_per_atom": 6, "magnetic_order": "none"}, "notes_on_the_results": {"notes": ["The remaining notes are on the crystal's structure and ground state.", "The crystal lies 6 meV per atom above another structure of this formula, one from OQMD in space group P4_122."]}, "run_times": {"this_property": ["Our DFT code, r²SCAN single point with Bader charges (14 atoms, 300 k-points): 10 s on 4 vCPUs (AMD EPYC)."]}}